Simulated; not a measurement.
{"formula": "YCuHfS4", "space_group": "Imma", "property": "electronic permittivity and Born charges", "method": {"name": "HSE06 perturbation theory, with the ions held, on the structure from r²SCAN", "program": "dft", "known_error": "In our tests of HSE06 on 19 crystals without moments, the electronic permittivity was typically 2% from the measured one, and at worst 35% too low."}, "notes": ["The indices and the reflectance, at normal incidence, hold well below the gap and above the vibrations, and the polarisability is by Clausius and Mossotti's relation. A single permittivity is a mean over directions, and the single index and the reflectance follow from the mean electronic permittivity. The principal indices are listed lowest first, and the birefringence is their spread.", "Tensors have x along a and y in the plane of a and b, and a Born tensor is that of the atom at its site's listed position, with a row for each direction of the field. An element's sites are numbered in the structure's order.", "The structure's stability wasn't tested in HSE06.", "The values leave out spin–orbit coupling.", "The remaining notes are on the crystal's structure and ground state.", "r²SCAN puts Cu's and Ag's filled d levels too high, so such a compound's gap is typically 0.6 to 1.1 eV too narrow, and can close."], "caution": "Some of these results are doubtful; see the notes after them.", "values": {"electronic_permittivity": 7.09, "refractive_index": 2.66, "principal_refractive_indices": [2.605, 2.678, 2.704], "birefringence": 0.099, "reflectance_below_the_gap": 0.206, "electronic_polarisability_Å3_per_formula_unit": 24.1, "electronic_permittivity_tensor": [[7.31, 0, 0], [0, 6.79, 0], [0, 0, 7.17]], "born_charges_e": [{"site": "Y", "mean": 3.69, "tensor": [[3.47, 0, 0], [0, 4.01, 1.24], [0, 1.52, 3.6]]}, {"site": "Cu", "mean": 1.03, "tensor": [[0.86, 0, 0], [0, 1.21, 0], [0, 0, 1.01]]}, {"site": "Hf", "mean": 5.15, "tensor": [[6.28, 0, 0.3], [0, 3.81, 0], [0.19, 0, 5.35]]}, {"site": "S1", "mean": -2.51, "tensor": [[-3.15, 0, 0], [0, -2.44, -0.19], [0, 0.02, -1.94]]}, {"site": "S2", "mean": -2.42, "tensor": [[-2.16, 0, -0.08], [0, -2.07, 0], [-0.39, 0, -3.04]]}]}, "structure": {"cell": {"a": 7.431, "b": 7.594, "c": 10.681}, "sites": [["Y", "4a", 0, 0, 0], ["Cu", "4e", 0, 0.25, 0.6212], ["Hf", "4c", 0.25, 0.25, 0.25], ["S", "8h", 0, 0.0138, 0.2552], ["S", "8i", 0.244, 0.25, 0.4873]], "relaxed_in": "r²SCAN", "starting_structure": "a calculated one from the Alexandria database"}, "ground_state": {"method": "r²SCAN", "program": "dft", "energy_above_hull_meV_per_atom": 10, "magnetic_order": "none"}, "notes_on_the_results": {"notes": ["The DFT code puts the error of ε∞ from its k-points at 0.093, or 1.3% of its mean, which is within the 5% that we allow.", "Where the gap without exact exchange is narrow or closed, as it is here, HSE06's electronic permittivity can be far off."]}, "run_times": {"this_property": ["HSE06 single point (14 atoms, 3×3×3 k-mesh): 25 s on 16 vCPUs (Intel Xeon).", "HSE06 DFPT permittivity and Born charges with their ground state (14 atoms, 3×3×3 k-mesh, 6×6×6 k-mesh for the field's response in a reduced basis, 2×2×2 k-mesh for the exact exchange in that response): 40 min on 32 vCPUs (Intel Xeon).", "Together these used 21 vCPU-hours."]}}